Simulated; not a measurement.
{"formula": "LiSr3RuO6", "space_group": "R-3c", "property": "lattice thermal conductivity", "of": {"temperature_K": 600}, "method": {"name": "the phonons' Boltzmann equation with three-phonon, four-phonon and isotope scattering but none by spins, and wave-like tunnelling between branches, on forces from r²SCAN", "program": "The DFT code, phono3py 4.13 and FourPhonon 1.3, with our own scripts for the force constants", "known_error": "In our tests near 300 K, some in PBEsol, crystals that were too anharmonic for this method or had imaginary modes came out at 0.3 to 4 times the measured value."}, "notes": ["The crystal is taken as perfectly ordered, and any mixing of its elements on one kind of site, as in a solid solution, would usually lower the conductivity, and greatly if their masses differ widely.", "The forces are those of the antiferromagnetic state that was calculated, at 0 K. Heat that the spins carry is left out, and so is their scattering of phonons. That scattering would lower the lattice's part, above all where the spins are disordered. In our test at 300 K, MnF₂, MnO and MnTe, and NiO and Fe₂O₃ with a U, came out at 0.7 to 1.4 times their measured conductivities, but Cr₂O₃ at 3.4 times.", "Wavevectors q are in the reciprocal axes of the conventional cell.", "The remaining notes are on the crystal's structure and ground state.", "r²SCAN can choose the wrong magnetic order, or give one to a crystal that really has none."], "caution": "Some of these results are doubtful; see the notes after them.", "structure": {"cell": {"a": 9.643, "c": 11.088}, "sites": [["Li", "6a", 0, 0, 0.25], ["Sr", "18e", 0.3587, 0, 0.25], ["Ru", "6b", 0, 0, 0], ["O", "36f", 0.0216, 0.1739, 0.395]], "relaxed_in": "r²SCAN", "starting_structure": "a calculated one from the Materials Project"}, "values": {"conductivity_W_per_m_K": null}, "ground_state": {"method": "r²SCAN", "program": "dft", "energy_above_hull_meV_per_atom": 0, "magnetic_order": "antiferromagnetic"}, "notes_on_the_results": {"notes": ["The conductivity isn't settled, since at 600 K the calculated widths of its phonons are on average 12.5% of their frequencies, and we trust this perturbation theory only up to 8%. Without four-phonon scattering, whose calculated rates are unsure once they are so high, the mean width would be 5.8%. The fitted force constants give no imaginary phonon.", "The solution itself came to 1.77 W/(m K), as a mean over directions. That and the figures below may be far off, and count as no values. In our tests, crystals that were too anharmonic mostly came out at 0.4 to 0.9 times their measured conductivities, but CuI at 4 times. The force constants were fitted to the forces in 64 randomly displaced supercells, with Born charges found by perturbation theory with PBEsol+U, on the crystal as relaxed in that, with a U of 3.5 eV on Ru.", "By direction, the solution came to 1.72 W/(m K) in the plane of a and b, and 1.87 along c.", "The heat capacity is 2.90 MJ/(m³ K). In displacements as large as classical thermal motion's, the cubic forces are 23% of the harmonic ones. The strongest bonds set that figure, which says little of a loosely held atom. Over all the modes, most of which carry little heat, the phonons' widths are on average 12.5% of their frequencies, and would be 5.8% without four-phonon scattering. Four-phonon collisions make 19% of the scattering of those that carry the heat.", "Half of the heat is carried by phonons below 57 cm⁻¹, and nine tenths below 226, in a spectrum that reaches 678 and whose widest gap runs from 435 to 501. Half is carried by free paths of over 9.7 nm, in modes that hold 0.56% of the heat capacity. Half is carried by phonons that are faster than 3.1 km/s, and half by those that live longer than 2.5 ps. These medians follow whichever modes still carry the heat, so more scattering can raise them.", "By frequency, in steps of 100 cm⁻¹ from zero, the shares of the heat are 79, 10, 3, 3, 0 and 3%, with 2% above 600. By branch, counted from the lowest at each wavevector, the first 6 carry 18, 30, 30, 3, 1 and 1%, and the other 60 together 18%.", "These are the 8 modes with the largest shares of the heat on this mesh of 375 wavevectors, each with its number of equivalent wavevectors, its frequency, speed and lifetime, and their joint share: branch 3 at q = (1/5, 0, 0), ×6, 49 cm⁻¹, 6.0 km/s, 6.3 ps, 8.4%; branch 2 at q = (1/5, 0, 0), ×6, 27 cm⁻¹, 3.4 km/s, 12 ps, 5.0%; branch 3 at q = (0, 1/5, 1/5), ×6, 58 cm⁻¹, 5.5 km/s, 3.8 ps, 3.4%; branch 2 at q = (1/5, 0, 1/5), ×6, 35 cm⁻¹, 3.5 km/s, 9.3 ps, 3.4%; branch 3 at q = (0, 0, 1/5), ×2, 35 cm⁻¹, 5.7 km/s, 10 ps, 3.1%; branch 2 at q = (0, 1/5, 1/5), ×6, 35 cm⁻¹, 3.5 km/s, 8.4 ps, 3.0%; branch 1 at q = (1/5, 0, 0), ×6, 24 cm⁻¹, 2.8 km/s, 8.9 ps, 2.6%; branch 3 at q = (1/5, 0, 1/5), ×6, 55 cm⁻¹, 5.3 km/s, 2.9 ps, 2.3%. The modes nearest Γ also stand for the longer waves that the mesh misses, so their shares, and those of the lowest frequencies, depend on the mesh. The four-phonon rates are sampled at random, so the lifetime and share of a mode that is scattered mostly that way can be far off.", "It would be 21% higher without four-phonon scattering, the same with one isotope of each element, and the same by relaxation times, which treat every collision as resisting the flow. Tunnelling between modes gives 33% of it, or 0.59 W/(m K), which is left out of the shares of the heat above. Our own correction for the longest sound waves, which phono3py's mesh samples poorly, gives 11% of the conductivity. In grains of 100 nm, whose walls scatter every phonon, it is 1.59 W/(m K), or 90% as much. That includes 0.59 W/(m K) of tunnelling, which was calculated again with the walls' scattering added to the modes' widths. Of the heat in those grains, tunnelling aside, half is carried below 66 cm⁻¹ and nine tenths below 289, and the lowest three branches carry 74%. With tunnelling, the conductivity within such a grain is 1.54 W/(m K) along a, 1.54 along b and 1.70 along c. Tunnelling isn't calculated again for the mean values without four-phonon scattering and with one isotope of each element, but is held at 0.59 W/(m K).", "By the fitted force constants, the lowest optical mode at Γ is 111 cm⁻¹, with 79% of its kinetic energy on Sr and 15% on Ru; and the lowest mode of the waves that double the cell, at q = (0, 1/2, 1), is 72 cm⁻¹, moving the atoms mostly along c, with 72% of its kinetic energy on Sr and 28% on O. A mode can be low because its atoms are heavy, so these shares needn't show which atom is held most loosely.", "At 600 K its phonons are strongly damped. Heat then also shifts their frequencies, which is left out, and can change the value by a third or more.", "A separate calculation of its harmonic spectrum, by frozen waves, found no imaginary mode at its own wavevectors.", "The remaining notes are on the crystal's structure and ground state.", "Without a U, the gap in r²SCAN of a compound with moments on an open d shell can be several times too narrow.", "The ground state leaves out spin–orbit coupling, which is strong on Ru, and can change or remove the moments, and with them the order and any gap."]}, "run_times": {"this_property": ["Drawing of randomly displaced supercells: 2 s on 4 vCPUs (AMD EPYC).", "r²SCAN single point, 68 runs (spin-polarised): from 16 s (66 atoms, 2×2×2 k-mesh) to 76 s (110 atoms, 12 k-points) on 16 vCPUs, summing to 42 min.", "PBEsol+U single point (22 atoms, 32 k-points, spin-polarised): 12 s on 4 vCPUs (Intel Xeon).", "PBEsol+U single point (22 atoms, 128 k-points, spin-polarised): 11 s on 16 vCPUs (AMD EPYC).", "PBEsol+U relaxation (22 atoms, 32 k-points, spin-polarised, 6 steps): 11 s on 16 vCPUs (AMD EPYC).", "PBEsol+U single point with band energies, 3 runs (22 atoms, 128 k-points, spin-polarised): from 15 s (bands at 38 k-points) to 22 s (bands at 67 k-points) on 16 vCPUs (AMD EPYC), summing to 56 s.", "PBEsol+U DFPT permittivity and Born charges with their ground state (22 atoms, 54 k-points, further k-points of its own for the field's response, spin-polarised): 65 s on 16 vCPUs (AMD EPYC).", "phono3py and FourPhonon, phonon Boltzmann transport with three-phonon scattering and randomly sampled four-phonon processes, after a fit of force constants to given forces (22 atoms, 375 three-phonon q-points): 6.0 min on 16 vCPUs (Intel Xeon).", "Together these used 14 vCPU-hours."]}}